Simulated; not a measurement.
{"formula": "Cs2AgF6", "space_group": "I4/mmm", "property": "magnetic ground state among collinear orders", "method": {"name": "r²SCAN", "program": "dft", "known_error": "On insulators without a U in our tests, it told rightly whether a magnet has a net moment or is an antiferromagnet in 124 of 135, missed measured ordered moments by 0.4 μB on average, and gave an order to 9 of 22 that really have none. Its competing phases and elements may have used any of our builds. Put on one zero, their energies agreed within 0.13 meV per atom in nine of ten, but about one magnetic run in fifty ended in another state."}, "notes": ["The moments are spins alone, and a site's is that within a sphere whose radius is about 0.4 of its atom's shortest bond.", "A label such as F2 counts that element's sites, in the structure's order."], "caution": "Some of these results are doubtful; see the notes after them.", "values": {"magnetic_order": "antiferromagnetic", "kind_of_order_is_decided_in_this_method": false, "net_moment_μB_per_formula_unit": 0.0, "site_moments_μB": {"Ag": [0.37, -0.37], "F2": [0.03, -0.03], "F1": [0.24, -0.24]}, "list_of_orders_from_another_structure_or_filling": [{"order": "parallel spins", "energy_meV_per_magnetic_atom": 0}, {"order": "spins opposed in half of the Ag–Ag pairs at 6.39 Å", "energy_meV_per_magnetic_atom": 7.9}, {"order": "spins opposed in 7/12 of the Ag–Ag pairs at 6.39 Å", "energy_meV_per_magnetic_atom": 11.2}, {"order": "an order that has the ground state's share of opposed spins among its nearest pairs (spins opposed in 2/3 of the Ag–Ag pairs at 6.39 Å)", "energy_meV_per_magnetic_atom": 15.2}]}, "structure": {"cell": {"a": 6.25, "c": 9.512}, "sites": [["Cs", "4d", 0, 0.5, 0.25], ["Ag", "2a", 0, 0, 0], ["F", "4e", 0, 0, 0.2205], ["F", "8h", 0.218, 0.218, 0]], "relaxed_in": "r²SCAN", "starting_structure": "a calculated one from the Materials Project"}, "ground_state": {"method": "r²SCAN", "program": "dft", "energy_above_hull_meV_per_atom": 0}, "notes_on_the_results": {"notes": ["By their coarse meshes of k-points, the list's energies can be several meV off.", "The runs in the list of orders may have had another structure, spin state or filling of the orbitals than the ground state, so their energies needn't measure the coupling of its spins.", "The starting structure has space group Fm-3m with 9 atoms in the primitive cell.", "The magnetic order is undecided, since the lowest states are too close to rank with confidence. Spins are parallel out to 6.25 Å, and opposed in all of the Ag–Ag pairs at 6.49 Å and in none at 8.84 Å. The spins form alternating (001) layers, 4.8 Å apart. In the usual cubic axes of the undistorted crystal, they are (100) layers. With its spins parallel, the net moment is 1.00 μB per formula unit, which counts the spin outside the spheres too.", "This is the lowest state found from 12 collinear starts and from another calculation's result. The list's distances and energies, per Ag, are from rougher runs with fewer k-points, on the structure to which parallel spins first relaxed. With the two compared states relaxed and with the full k-points, this state lies 0.6 meV per Ag below parallel spins. The two may differ in their structure, moments or orbitals as well as their order, so that needn't be a coupling of the spins, and the lead may be smaller. The list leaves out the state without moments, which lies at +165.", "Parallel spins end 151 meV per Ag lower from a later start than from an earlier one, which may come from another structure, other moments or another filling of the orbitals.", "Without a U, the gap in r²SCAN of a compound with moments on an open d shell can be several times too narrow.", "The search for the ground state also went on from the structure and moments of another calculation of this crystal, which had ended lower than its usual starts, and whose times aren't counted here. That calculation began from its own structure, in space group I4/mmm, which may have been a measured one."]}}